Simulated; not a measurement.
{"formula": "InSb", "space_group": "P6_3mc", "property": "point defect", "of": {"defect": "Zr on In's site"}, "method": {"name": "r²SCAN+rVV10 supercell at one k-point, searched from several starting structures in PBEsol, corrected for its size, and set against HSE06's band edges", "program": "VASP 6.6.1, with our DFT code for the band edges and the permittivity, and pydefect 0.10.1 for the correction", "known_error": "Twenty donors' levels were 0.15 eV from measured ones on average, but the seven deeper than 0.1 eV were 0.4 off and the worst 1.4; formation energies were 0.5 eV off for Schottky and Frenkel pairs, nearly all in halides, and a like calculation of neutral oxygen vacancies was 0.8 eV off."}, "notes": ["Charges from +1 to −1 were calculated, in a supercell of 48 atoms whose images lie 11.9 Å apart. There, at one mean-value k-point, away from Γ, VASP relaxed nine defect structures with PBEsol, and then, with r²SCAN+rVV10, the best at each charge that the defect held. A relaxation stops, often at its first step in the second functional, once it is predicted to gain under 4 meV more in the first or 8 meV in the second, and that gain is counted. One that runs out of steps may have up to 50 meV left. The size correction (after Kumagai and Oba) uses a static permittivity of 14.0 to 15.3 by axis, from our DFT code's perturbation theory with r²SCAN. That functional gives this crystal a direct gap of only 0.14 eV, so the permittivity is a rough one, from a coarse k-mesh that avoids the points of high symmetry.", "Where Zr has a partly filled d or f shell, its levels are less sure, since r²SCAN misplaces such a shell.", "The remaining notes are on the crystal's structure and ground state.", "A real form can lie above another if it is made at high pressure or temperature. DFT can also misrank two forms, as r²SCAN puts rutile above anatase, and hcp Co above bcc.", "With spin–orbit coupling a gap in r²SCAN+rVV10 is usually too narrow, so it needn't be nearer the real one than the gap without."], "caution": "Some of these results are doubtful; see the notes after them.", "structure": {"cell": {"a": 4.597, "c": 7.575}, "sites": [["In", "2b", "1/3", "2/3", 0], ["Sb", "2b", "1/3", "2/3", 0.3737]], "relaxed_in": "r²SCAN+rVV10", "starting_structure": "a calculated one from the Materials Project"}, "values": {"host_band_gap_eV": 0.37, "stable_charges": [1, 0], "transition_levels": [{"charges": "+1/0", "above_valence_band_eV": 0.37, "below_conduction_band_eV": 0.0, "kind": "shallow donor"}], "formation_energy_with_fermi_level_at_valence_band_top_eV": {"+1": 1.61, "0": 1.97}, "formation_energy_with_fermi_level_in_mid_gap_eV": 1.79, "growth_for_these_energies": {"favours_the_defect": "most", "chemical_potentials_from_elements_at_0_K_eV": {"Zr": -1.36, "In": -0.07}, "in_equilibrium_with": ["solid ZrSb from the Materials Project"]}}, "ground_state": {"method": "r²SCAN+rVV10", "program": "our DFT code", "energy_above_hull_meV_per_atom": 9, "magnetic_order": "none"}, "notes_on_the_results": {"notes": ["Aligned by the mean electrostatic potential, HSE06's valence-band top lies 0.12 eV below r²SCAN+rVV10's, and its conduction-band bottom 0.11 eV above r²SCAN+rVV10's, whose gap is 0.13 eV with the supercell's settings. Spin–orbit coupling is left out, and may narrow that gap by up to a few tenths of an eV. Unless it is said below, a deep level stays put while those edges move, so its depth changes by that edge's shift.", "The level (+1/0) is shallow: no deeper state of its electron was found by a search that began in PBEsol, and a hydrogen-like model with a calculated band mass of 0.047 free-electron masses binds it by under 0.01 eV.", "At a charge of +1, it has 4 Sb at 2.83 Å, where In had 4 Sb at 2.82 Å.", "With the Fermi level at the valence-band top, the formation energy is 3.07 eV at a charge of −1. By these runs that charge is never stable, and in a larger cell the defect may not keep it.", "With so narrow a gap in r²SCAN the bands are far from parabolic, so the band mass is rough, and so is a shallow level's depth. Only the nearest neighbours are listed, so longer bonds may be left out.", "The remaining notes are on the crystal's structure and ground state.", "The crystal lies 9 meV per atom above another structure of this formula, a measured one (COD 9008853) in space group F-43m.", "In r²SCAN+rVV10, a gap as narrow as this crystal's is often half the real one, or less."]}, "run_times": {"this_property": ["Our DFT code, r²SCAN single point, 2 runs (4 atoms): 12 s (75 k-points) and 14 s (320 k-points) on 4 vCPUs (Intel Xeon).", "Our DFT code, r²SCAN single point with band energies, 3 runs (4 atoms, 196 k-points): from 5 s (bands at 4 k-points) to 25 s (bands at 90 k-points) on 4 vCPUs, summing to 43 s.", "Our DFT code, HSE06 single point (4 atoms, 144 k-points): 15 s on 16 vCPUs (AMD EPYC).", "Our DFT code, HSE06 single point with band energies, 2 runs (4 atoms, 144 k-points, bands at 3 k-points): 29 to 39 s each on 16 vCPUs.", "Our DFT code, r²SCAN DFPT permittivity and Born charges with their ground state (4 atoms, 75 k-points): 98 s on 4 vCPUs (AMD EPYC).", "Our DFT code, r²SCAN DFPT Γ-point phonons with their ground state (4 atoms, 75 k-points): 3.7 min on 4 vCPUs (AMD EPYC).", "pydefect, finite-size charge corrections, 15 runs: 2 to 3 s each on 4 vCPUs (AMD EPYC), summing to 39 s.", "Its runs, timed or not, include those on the perfect crystal, and any on an element, but not those behind its hull of competing phases."]}}